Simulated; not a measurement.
{"formula": "C5H8FNO2", "space_group": "P2_12_12_1", "property": "band gap under pressure", "method": {"name": "r²SCAN+rVV10, from cells of slightly less and more volume with the shape and atoms relaxed, at 0 K", "program": "dft", "known_error": "In our tests of r²SCAN on nine mostly stiff crystals without moments, the gap's dE/d ln V was on average 1.0 eV from the measured one and its dE/dP 7 meV per GPa, though a soft crystal's error per GPa can be many times that."}, "notes": ["Its molecules, chains or layers are only weakly bound to one another, so the modulus, and any slope per GPa, is rough.", "The remaining notes are on the crystal's structure and ground state.", "In a crystal of molecules, the gap in r²SCAN+rVV10 was typically 35 to 45% narrower than by G₀W₀ in our tests."], "structure": {"cell": {"a": 7.422, "b": 8.387, "c": 8.634}, "sites": [["C", "4a", 0.0075, 0.2254, 0.0854], ["C", "4a", 0.0992, 0.754, 0.2664], ["C", "4a", 0.1012, 0.1578, 0.6885], ["C", "4a", 0.1551, 0.3065, 0.6017], ["C", "4a", 0.2056, 0.6134, 0.2024], ["H", "4a", -0.009, 0.1848, 0.7674], ["H", "4a", 0.0032, 0.7964, 0.1799], ["H", "4a", 0.0419, 0.3816, 0.568], ["H", "4a", 0.0676, 0.0587, 0.6124], ["H", "4a", 0.1232, 0.5308, 0.1355], ["H", "4a", 0.1809, 0.989, 0.24], ["H", "4a", 0.226, 0.1019, 0.9008], ["H", "4a", 0.2273, 0.4504, 0.7964], ["O", "4a", -0.009, 0.8326, 0.5141], ["O", "4a", 0.0919, 0.0942, 0.0783], ["N", "4a", 0.2365, 0.8851, 0.2848], ["F", "4a", 0.2414, 0.2594, 0.4612]], "relaxed_in": "r²SCAN+rVV10", "starting_structure": "a measured one from the Crystallography Open Database"}, "values": {"gap_slope_with_pressure_meV_per_GPa": 44.6, "gap_slope_with_log_volume_eV": -1.01, "least_direct_gap_slope_with_log_volume_eV": -1.01, "hydrostatic_bulk_modulus_GPa": 22.6}, "ground_state": {"method": "r²SCAN+rVV10", "program": "dft", "energy_above_hull_meV_per_atom": 201, "band_gap_eV": 5.6, "magnetic_order": "none"}, "notes_on_the_results": {"notes": ["With 2% less and more volume (steps of 0.02 in ln V), and the shape and atoms relaxed, the pressure changes by +0.48 and −0.42 GPa, which is a bulk modulus of 22.6 GPa. Each 1% of volume changes a by 0.71%, b by 0.29% and c by 0.00%.", "The r²SCAN+rVV10 gap changes by +18 meV when squeezed and by −22 meV when stretched, so dE/d ln V is −1.01 eV and dE/dP is 44.6 meV per GPa.", "The gap stays direct, so the least direct gap has nearly the same slope."]}, "run_times": {"this_property": ["r²SCAN+rVV10 relaxation in a fixed cell, 8 runs (68 atoms, 72 k-points): from 21 s (1 step) to 2.7 min (10 steps) on 16 vCPUs, summing to 9.6 min.", "r²SCAN+rVV10 single point with band energies, 3 runs (68 atoms): from 22 s to 30 s (both of those: 3×3×3 k-mesh, bands at 33 k-points) on 16 vCPUs (Intel Xeon), summing to 80 s.", "Together these used 2.9 vCPU-hours."]}}